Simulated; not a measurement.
{"formula": "ZnSe", "space_group": "F-43m", "property": "dielectric response", "method": {"name": "r²SCAN perturbation theory, at 0 K", "program": "dft", "known_error": "In our tests against measurements, in r²SCAN, electronic permittivities of main-group and closed-shell compounds were typically 4% too high (65 crystals), and static ones under 20 were 4% off (85, mostly measured at room temperature)."}, "notes": ["The indices and the reflectance, at normal incidence, hold well below the gap and above the vibrations, and the polarisability is by Clausius and Mossotti's relation.", "The listed frequencies are harmonic, at Γ and transverse, with each degenerate set given once. Stability away from Γ wasn't calculated.", "The static permittivity is for a cell that keeps its shape, so it leaves out any part from a piezoelectric strain.", "The remaining notes are on the crystal's structure and ground state.", "The gap in r²SCAN is typically 20 to 30% too narrow, by our tests."], "structure": {"cell": {"a": 5.666}, "sites": [["Zn", "4a", 0, 0, 0], ["Se", "4c", 0.25, 0.25, 0.25]], "relaxed_in": "r²SCAN", "starting_structure": "a measured one from the Crystallography Open Database"}, "values": {"static_permittivity": 9.47, "electronic_permittivity": 6.41, "ionic_permittivity": 3.06, "refractive_index": 2.53, "principal_refractive_indices": [2.531, 2.531, 2.531], "birefringence": 0.0, "reflectance_below_the_gap": 0.188, "electronic_polarisability_Å3_per_formula_unit": 6.98, "static_permittivity_tensor": [[9.47, 0, 0], [0, 9.47, 0], [0, 0, 9.47]], "electronic_permittivity_tensor": [[6.41, 0, 0], [0, 6.41, 0], [0, 0, 6.41]], "born_charges_e": [{"site": "Zn", "mean": 2.06}, {"site": "Se", "mean": -2.06}], "infrared_active_frequencies_cm-1": [204], "permittivity_that_each_adds": [3.06], "other_optical_frequencies_cm-1": [], "highest_polar_longitudinal_frequency_cm-1": 248}, "measured": ["The measured highest Raman-active phonon that isn't an LO mode is 205 cm⁻¹, at room temperature, by Raman scattering, on a film (Lin et al., Journal of Applied Physics, 2007).", "The measured static permittivity is 8.8, extrapolated to 0 K, from low-frequency capacitance (Strzalkowski et al., Applied Physics Letters, 1976).", "The measured electronic permittivity is 5.9 (quoted by Riemelmoser et al., Nature Communications, 2026).", "The measured refractive index is 2.403, for light of 10.5 μm, at 293 K, on a vapour-deposited specimen (quoted by Durvasula and Murarka, GACIAC HB-84-01, 1984).", "A measured frequency includes anharmonicity, which a harmonic one leaves out, and a mode that the measurement doesn't see can lie higher.", "A static permittivity can change greatly with temperature where a phonon is soft.", "An index that is measured with visible or near-infrared light lies above its long-wavelength limit, and the more so the nearer the light is to the gap.", "Measured: electronic permittivity 5.9 (cubic).", "Measured: electronic permittivity 5.7.", "Measured: highest zone-centre phonon 205 cm⁻¹ (zinc blende, powder, 300 K, Raman scattering).", "Measured: refractive index 2.4 (infrared).", "Measured: refractive index 2.6 (cubic, single crystal, at 633 nm).", "Measured: refractive index 2.4 (mean value).", "Measured: static permittivity 9.2 (zincblende).", "Measured: static permittivity 9.1 (cubic, 300 K).", "Measured: zone-centre LO phonon 250 cm⁻¹ (zincblende).", "Measured: zone-centre LO phonon 253 cm⁻¹ (zincblende, 300 K).", "Measured: zone-centre LO phonon 250 cm⁻¹ (zincblende, 298 K)."], "ground_state": {"method": "r²SCAN", "program": "dft", "energy_above_hull_meV_per_atom": 0, "magnetic_order": "none"}, "notes_on_the_results": {"notes": ["The ions' part of the static permittivity comes from the vibration at 204 cm⁻¹, whose kinetic energy is 55% Zn and 45% Se."]}, "run_times": {"this_property": ["r²SCAN DFPT Γ-point phonons, permittivity and Born charges with their ground state (2 atoms, 7×7×7 k-mesh, 8×8×8 k-mesh for the field's response in a reduced basis): 31 s on 4 vCPUs (Intel Xeon)."]}}